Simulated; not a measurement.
{"formula": "C30H40Br2O2S2", "space_group": "P-1", "property": "refractive index and optical absorption", "method": {"name": "r²SCAN+rVV10 by independent particles, moved to HSE06's gap, without excitons, local fields, phonons or spin–orbit coupling", "program": "dft", "known_error": "In our tests on three crystals of molecules or rare-gas atoms the refractive index was 6 to 9% too high, partly because their relaxed cells are denser than the measured ones."}, "notes": ["Local fields, which are strong in a molecule or a molecular ion, would lower the index most along its bonds, and can halve the birefringence, though they hardly changed a carbonate's.", "The onsets rest on HSE06's gap, which is too narrow in such crystals, and leave out excitons, which lower a real edge and so take back much of that error, or reverse it. In our two tests, that gap lay 0.3 and 0.4 eV above the measured edge of absorption.", "Coordinates of k are in the reciprocal axes of the conventional cell.", "The remaining notes are on the crystal's structure and ground state.", "In a crystal of molecules, the gap in r²SCAN+rVV10 was typically 35 to 45% narrower than by G₀W₀ in our tests."], "values": {"refractive_index_at_long_wavelengths": 1.75, "electronic_permittivity": 3.05, "refractive_index_at_589_nm": 1.78, "refractive_index_at_589_nm_by_polarisation": {"at 23° from a": 1.68, "at 22° from c": 1.77, "at 18° from b": 1.89}, "birefringence_at_long_wavelengths": 0.192, "birefringence_at_589_nm": 0.213, "abbe_number": 28, "onset_of_direct_absorption_at_1_per_μm_eV": 4.36, "onset_above_band_gap_eV": 0.39, "onset_of_direct_absorption_at_10_per_μm_eV": 4.43, "direct_absorption_at_589_nm_per_μm": 0, "efficiency_of_an_ideal_solar_cell_0.5_μm_thick_by_direct_absorption_percent": 0.0}, "structure": {"cell": {"a": 4.507, "b": 7.755, "c": 20.233, "alpha": 97.87, "beta": 93.56, "gamma": 91.56}, "sites": [["C", "2i", 0.0044, 0.4166, 0.2015], ["C", "2i", 0.0071, 0.1911, 0.5614], ["C", "2i", 0.0446, 0.4607, 0.9096], ["C", "2i", 0.0429, 0.7301, 0.1136], ["C", "2i", 0.145, 0.6898, 0.7531], ["C", "2i", 0.1746, 0.8673, 0.7587], ["C", "2i", 0.2018, 0.5507, 0.8584], ["C", "2i", 0.1993, 0.8164, 0.0613], ["C", "2i", 0.2705, 0.0095, 0.0837], ["C", "2i", 0.2871, 0.5047, 0.4485], ["C", "2i", 0.3387, 0.6501, 0.4969], ["C", "2i", 0.3438, 0.9221, 0.7081], ["C", "2i", 0.383, 0.1998, 0.3971], ["C", "2i", 0.4401, 0.7917, 0.6628], ["C", "2i", 0.4452, 0.3538, 0.4507], ["H", "2i", 0.0898, 0.5406, 0.2295], ["H", "2i", 0.0595, 0.7993, 0.0144], ["H", "2i", 0.0986, 0.0621, 0.5544], ["H", "2i", 0.075, 0.9557, 0.7964], ["H", "2i", 0.1144, 0.7918, 0.3932], ["H", "2i", 0.0662, 0.0807, 0.0912], ["H", "2i", 0.159, 0.1996, 0.8739], ["H", "2i", 0.1537, 0.4673, 0.0763], ["H", "2i", 0.117, 0.5054, 0.4084], ["H", "2i", 0.1872, 0.2899, 0.5655], ["H", "2i", 0.1907, 0.4693, 0.9554], ["H", "2i", 0.1975, 0.3465, 0.1833], ["H", "2i", 0.1866, 0.7439, 0.1599], ["H", "2i", 0.145, 0.1924, 0.3815], ["H", "2i", 0.2997, 0.6763, 0.8825], ["H", "2i", 0.3868, 0.4725, 0.8403], ["H", "2i", 0.4047, 0.7485, 0.0501], ["H", "2i", 0.3915, 0.0689, 0.0469], ["H", "2i", 0.406, 0.0301, 0.1311], ["H", "2i", 0.4328, 0.0789, 0.417], ["O", "2i", 0.1887, 0.7998, 0.4961], ["S", "2i", 0.3233, 0.5947, 0.6851], ["Br", "2i", 0.4318, 0.1611, 0.7055]], "relaxed_in": "r²SCAN+rVV10", "starting_structure": "a measured one from the Crystallography Open Database"}, "ground_state": {"method": "r²SCAN+rVV10", "program": "dft", "energy_above_hull_meV_per_atom": 132, "magnetic_order": "none"}, "notes_on_the_results": {"notes": ["Every transition is moved up by 0.84 eV, which makes the least direct gap 3.98 eV, as in HSE06. That is also its band gap.", "The transition across r²SCAN+rVV10's least direct gap, at the zone-boundary point k = (0.5, −0.5, 0), is weak: its Kane energy 2|p|²/m is 0.03 eV, as a mean over polarisations. That is summed over the 2 transitions within about 0.03 eV of the lowest. The first transition at that point whose mean Kane energy is 1 eV or more lies 0.54 eV higher.", "Direct absorption that is under 1 per μm, but can still matter in a thick piece, begins at the least direct gap of 3.98 eV.", "Some polarisation reaches 1 per μm at 4.35 eV, and at 4.54 eV all of them do, a spread of 0.19 eV. The first polarisation lies at 28° from c and the last at 24° from b, 69° apart.", "Up to 11 eV, the mean ε₂, smoothed by 0.1 eV, has peaks of 1.3 at 4.6 eV, 1.6 at 5.2 eV, 2.9 at 5.8 eV and 2.2 at 6.6 eV."]}, "run_times": {"this_property": ["HSE06 single point with band energies (76 atoms, 12 k-points, bands at 7 k-points): 32 s on 32 vCPUs (Intel Xeon).", "r²SCAN+rVV10 single point with independent-particle optics (76 atoms, 30 k-points, 274 bands, k·p interpolation between the k-points): 83 s on 16 vCPUs (Intel Xeon).", "r²SCAN+rVV10 single point with independent-particle optics (76 atoms, 30 k-points, 1 k-point for the optics, 104 empty bands): 46 s on 16 vCPUs (Intel Xeon).", "Together these used 51 vCPU-minutes."]}}